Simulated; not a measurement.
{"subject": "Diffusion of Cu along the Σ3 (110) twist boundary of Mo (bcc)", "series": ["Solutes and the host's own atoms diffusing along the Σ3 (110) twist boundary of Mo (bcc), in which the moving element changes", "Diffusion of Cu along grain boundaries of Mo (bcc), in which the boundary changes", "Diffusion of Cu along the Σ3 (110) twist boundary of metals, in which the host changes"], "method": "Plane-wave PAW r²SCAN, at a cutoff of 450 eV, with no spin–orbit coupling, zero-point energy, tunnelling or entropy. The periodic cell has 156 sites and one defect, 9.5 Å from its images. Its size is fixed, as are the atoms at its second boundary, 15.6 Å away on one side and 13.5 Å on the other side. The perfect crystal's cell has 128 sites, and meshes that are about as dense. A learned potential proposed the defect's forms and the hops between them, some of several atoms at once, within about 4.5 Å of the boundary. An optimiser of ours then relaxed on r²SCAN's forces the forms that might be lowest, and the forms and saddles of the lowest routes, aiming at 0.03 eV/Å, on 4 k-points and with a Gaussian smearing of 0.25 eV. Those runs had no spin. It passed by those of the host's hops that the potential, corrected by the case's DFT results, put about 0.3 eV or more under their route's top. Hops in which atoms pass from site to site in a ring round the cell were left out. Each relaxed hop was traced from end to end, in steps that move no atom by more than about 1 Å, so a short one may have no points but its ends and its top. No frequencies were calculated. Each energy is a single point on 23 k-points, with a search for lower electronic states, extrapolated from a smearing of 0.15 eV. There the program solves a few k-points and interpolates to the rest, and the search's trials take a coarser mesh. The other methods are such single points on r²SCAN's deciding structures, on 23 k-points, scaled to their own volume of Mo: PBEsol (360 eV, lengths × 0.9932) and RPBE (360 eV, lengths × 1.008). Lengths, charges and moments are r²SCAN's. A route is a chain of hops that carries Cu on without end, at least partly along the named direction, and its migration barrier is its highest point over that defect's lowest form. A guest and its vacancy or extra atom travel together, within about half the cell's width, so routes on which they part are left out. Each activation energy counts from the lowest state in its own cell, so where the boundary binds the mover it can have a higher one than the crystal and still carry more. An activation energy adds the cost of forming that defect from the lowest state of Cu in the same cell, with the host's atoms taken from or given to the perfect crystal.", "known_errors": "In random cases without a gap, a second search, twice as hard and on another potential, changed the easiest direction's value by 0.03 eV on average (2% of the mean value), and by over 0.1 eV in 4 of 32, and the other direction's by 0.02 eV on average (1% of the mean value), and by over 0.1 eV in 3 of 32. In tests, mostly of metals' grain boundaries, a new search in a cell of about twice the area changed the easiest direction's value by 0.15 eV on average (8% of the mean value), and by over 0.1 eV in 7 of 12, and the other direction's by 0.13 eV on average (6% of the mean value), and by over 0.1 eV in 3 of 11. One ordered boundary or interface at 0 K isn't a real one, which is more disordered and has many routes.", "lab_check": "This sort missed its lab check, of activation energies in metals. Differences between guests in one metal were off by 0.41 eV, or 148% of their measured size. Differences between metals' self-diffusion were off by 0.50 eV, or 54% of their measured size. Most guests' measurements are of the triple product, which includes segregation, and were compared with the route's top over the guest in the perfect crystal. The median of three of our higher-energy boundaries stood for a polycrystal. Each was taken in its easiest direction, though a real polycrystal needs the harder ones too.", "clean_boundary": {"method": "r²SCAN", "crystal": "bcc", "sigma": 3, "disorientation_deg": 60.0, "energy_J_m2": 0.673, "excess_volume_A": 0.07, "work_of_separation_J_m2": 5.39, "roomiest_hole_radius_A": 1.93, "roomiest_hole_radius_in_the_bulk_A": 1.76, "repeat_in_coincidence_cells": 1, "found_by": "A search of 2,604 trials on interatomic potentials, ranked by the learned PET-MAD, varied the grains' slide, the boundary's number of atoms and its repeat, at the crystal's composition. r²SCAN relaxed the lowest candidates, and this is the lowest of those that ended soundly, or the simplest that ties with it."}, "in_the_perfect_crystal": [{"defect": "Cu on a site", "searched": {"PET-MAD": {"starts": 5, "forms": 1}, "r²SCAN": {"forms": 1}}, "forms": [{"form": "A", "Cu": {"neighbours_A": {"Mo": [2.74, 2.74, 2.75, 2.75, 2.75, 2.75, 2.75, 2.75, 3.1, 3.1, 3.1, 3.1, 3.1, 3.1]}, "next_atom_beyond_those_A": 4.45, "Voronoi_volume_A3": 15.7, "from_the_nearest_Mo_site_A": 0.0, "Bader_charge_e": -0.36}, "over_the_lowest_form_eV": {"r²SCAN": 0.0}}], "lowest_form_over_the_lowest_state_of_Cu_here_eV": {"r²SCAN": 0.0, "PBEsol": 0.0, "RPBE": 0.0}}, {"defect": "Cu in place of Mo, with one Mo vacancy", "searched": {"PET-MAD": {"starts": 25, "forms": 7, "paths": 16}, "r²SCAN": {"forms": 2, "paths": 2, "further_tops_looked_at": 1}}, "forms": [{"form": "A", "Cu": {"neighbours_A": {"Mo": [2.71, 2.71, 2.71, 2.76, 2.76, 2.76, 2.85, 3.02, 3.02, 3.02, 3.17, 3.17, 3.17]}, "next_atom_beyond_those_A": 4.34, "Voronoi_volume_A3": 17.2, "from_the_nearest_Mo_site_A": 0.11, "Bader_charge_e": -0.36}, "emptiest_Mo_site_before_it_was_emptied": {"neighbours_A": {"Mo": [2.73, 2.73, 2.73, 2.73, 2.73, 2.73, 2.73, 2.73, 3.15, 3.15, 3.15, 3.15, 3.15, 3.15]}, "next_atom_beyond_those_A": 4.46, "Voronoi_volume_A3": 15.6}, "nearest_atom_to_that_site_now_A": 2.61, "Cu_to_that_A": 2.61, "over_the_lowest_form_eV": {"r²SCAN": 0.0}}, {"form": "B", "Cu": {"neighbours_A": {"Mo": [2.73, 2.73, 2.73, 2.73, 2.74, 2.74, 2.74, 2.75, 3.09, 3.09, 3.09, 3.09, 3.11]}, "next_atom_beyond_those_A": 4.43, "Voronoi_volume_A3": 15.9, "from_the_nearest_Mo_site_A": 0.0, "Bader_charge_e": -0.45}, "emptiest_Mo_site_before_it_was_emptied": {"neighbours_A": {"Mo": [2.73, 2.73, 2.73, 2.73, 2.73, 2.73, 2.73, 2.73, 3.15, 3.15, 3.15, 3.15, 3.15, 3.15]}, "next_atom_beyond_those_A": 4.46, "Voronoi_volume_A3": 15.6}, "nearest_atom_to_that_site_now_A": 2.71, "Cu_to_that_A": 3.15, "over_the_lowest_form_eV": {"r²SCAN": 0.34}}], "lowest_form_over_the_lowest_state_of_Cu_here_eV": {"r²SCAN": 2.88, "PBEsol": 2.83, "RPBE": 2.59}, "main_hops": [{"hop": 1, "between_forms": ["A", "A"], "atoms_that_move_A": [["Cu", 2.5]], "Cu_at_the_top": {"neighbours_A": {"Mo": [2.63, 2.63, 2.63, 2.63, 2.63, 2.63]}, "next_atom_beyond_those_A": 3.38, "Voronoi_volume_A3": 19.0, "Bader_charge_e": -0.28}, "top_over_its_two_ends_eV": {"r²SCAN": [0.58, 0.58]}, "top_over_the_lowest_form_eV": {"r²SCAN": 0.58}}, {"hop": 2, "between_forms": ["A", "B"], "atoms_that_move_A": [["Mo", 2.65]], "Mo_at_the_top": {"neighbours_A": {"Mo": [2.6, 2.61, 2.71, 2.71, 2.71], "Cu": [2.65]}, "next_atom_beyond_those_A": 3.18, "Voronoi_volume_A3": 19.1, "Bader_charge_e": 0.17}, "top_over_its_two_ends_eV": {"r²SCAN": [1.35, 1.01]}, "top_over_the_lowest_form_eV": {"r²SCAN": 1.35}}], "lowest_route_in_any_direction": {"hops_in_a_repeat": 5, "repeat_A": 2.74, "highest_hop": 2, "migration_barrier_eV": {"r²SCAN": 1.35, "PBEsol": 1.23, "RPBE": 1.21}}}, {"defect": "Cu as an interstitial, or on a site beside an interstitial Mo atom", "searched": {"PET-MAD": {"starts": 68, "forms": 6, "paths": 140}, "r²SCAN": {"forms": 2, "paths": 15, "further_tops_looked_at": 6}}, "forms": [{"form": "A", "Cu": {"neighbours_A": {"Mo": [2.21, 2.22, 2.22, 2.22, 2.8, 2.82, 2.82, 2.83]}, "next_atom_beyond_those_A": 3.63, "Voronoi_volume_A3": 12.6, "from_the_nearest_Mo_site_A": 1.75, "Bader_charge_e": -0.69}, "over_the_lowest_form_eV": {"r²SCAN": 0.0}}], "lowest_form_over_the_lowest_state_of_Cu_here_eV": {"r²SCAN": 5.48, "PBEsol": 5.53, "RPBE": 5.32}, "main_hops": [{"hop": 1, "between_forms": ["A", "A"], "atoms_that_move_A": [["Cu", 4.04]], "Cu_at_the_top": {"neighbours_A": {"Mo": [2.17, 2.19, 2.23, 2.43, 2.43, 2.74]}, "next_atom_beyond_those_A": 3.13, "Voronoi_volume_A3": 12.7, "Bader_charge_e": -0.72}, "top_over_its_two_ends_eV": {"r²SCAN": [0.13, 0.13]}, "top_over_the_lowest_form_eV": {"r²SCAN": 0.13}}], "lowest_route_in_any_direction": {"hops_in_a_repeat": 2, "repeat_A": 6.3, "highest_hop": 1, "migration_barrier_eV": {"r²SCAN": 0.13, "PBEsol": 0.13, "RPBE": 0.13}}}], "at_the_boundary": [{"defect": "Cu on a site", "searched": {"PET-MAD": {"starts": 28, "forms": 12}, "r²SCAN": {"forms": 6}}, "forms": [{"form": "A", "Cu": {"height_A": 1.24, "neighbours_A": {"Mo": [2.67, 2.68, 2.69, 2.69, 2.72, 2.73, 2.81, 2.82, 3.0, 3.07, 3.08, 3.13, 3.15]}, "next_atom_beyond_those_A": 3.83, "Voronoi_volume_A3": 15.6, "from_the_nearest_Mo_site_A": 0.07, "Bader_charge_e": -0.41}, "over_the_lowest_form_eV": {"r²SCAN": 0.0}}, {"form": "B", "Cu": {"height_A": 1.26, "neighbours_A": {"Mo": [2.68, 2.68, 2.68, 2.69, 2.73, 2.73, 2.79, 2.8, 2.99, 3.06, 3.07, 3.17, 3.2]}, "next_atom_beyond_those_A": 3.89, "Voronoi_volume_A3": 15.6, "from_the_nearest_Mo_site_A": 0.09, "Bader_charge_e": -0.42}, "over_the_lowest_form_eV": {"r²SCAN": 0.03}}], "lowest_form_over_the_lowest_state_of_Cu_here_eV": {"r²SCAN": 0.0, "PBEsol": 0.0, "RPBE": 0.0}}, {"defect": "Cu in place of Mo, with one Mo vacancy", "searched": {"PET-MAD": {"starts": 292, "forms": 296, "paths": 1444}, "r²SCAN": {"forms": 40, "paths": 27, "further_tops_looked_at": 38}}, "forms": [{"form": "A", "Cu": {"height_A": 1.02, "neighbours_A": {"Mo": [2.66, 2.69, 2.7, 2.73, 2.73, 2.77, 2.93, 2.95, 2.96, 2.97, 3.19, 3.23]}, "next_atom_beyond_those_A": 3.81, "Voronoi_volume_A3": 17.2, "from_the_nearest_Mo_site_A": 0.77, "Bader_charge_e": -0.4}, "emptiest_Mo_site_before_it_was_emptied": {"height_A": 1.17, "neighbours_A": {"Mo": [2.7, 2.7, 2.7, 2.71, 2.73, 2.73, 2.74, 2.77, 3.13, 3.14, 3.15, 3.16, 3.22]}, "next_atom_beyond_those_A": 3.8, "Voronoi_volume_A3": 15.8}, "nearest_atom_to_that_site_now_A": 1.67, "Cu_to_that_A": 2.38, "host_atoms_well_off_their_sites": 3, "over_the_lowest_form_eV": {"r²SCAN": 0.0}}, {"form": "B", "Cu": {"height_A": 1.21, "neighbours_A": {"Mo": [2.66, 2.69, 2.71, 2.73, 2.73, 2.77, 2.93, 2.95, 2.96, 2.96, 3.19, 3.23]}, "next_atom_beyond_those_A": 3.8, "Voronoi_volume_A3": 17.2, "from_the_nearest_Mo_site_A": 0.2, "Bader_charge_e": -0.4}, "emptiest_Mo_site_before_it_was_emptied": {"height_A": 1.19, "neighbours_A": {"Mo": [2.7, 2.71, 2.71, 2.71, 2.73, 2.73, 2.74, 2.77, 3.13, 3.14, 3.15, 3.16, 3.22]}, "next_atom_beyond_those_A": 3.79, "Voronoi_volume_A3": 15.8}, "nearest_atom_to_that_site_now_A": 2.51, "Cu_to_that_A": 2.51, "over_the_lowest_form_eV": {"r²SCAN": 0.0}}, {"form": "C", "Cu": {"height_A": 1.22, "neighbours_A": {"Mo": [2.66, 2.68, 2.71, 2.73, 2.74, 2.75, 2.93, 2.93, 2.96, 3.01, 3.19, 3.25]}, "next_atom_beyond_those_A": 3.87, "Voronoi_volume_A3": 17.2, "from_the_nearest_Mo_site_A": 0.21, "Bader_charge_e": -0.4}, "emptiest_Mo_site_before_it_was_emptied": {"height_A": 1.19, "neighbours_A": {"Mo": [2.7, 2.7, 2.71, 2.71, 2.73, 2.73, 2.75, 2.8, 3.12, 3.14, 3.14, 3.15, 3.16]}, "next_atom_beyond_those_A": 3.8, "Voronoi_volume_A3": 15.8}, "nearest_atom_to_that_site_now_A": 2.51, "Cu_to_that_A": 2.51, "over_the_lowest_form_eV": {"r²SCAN": 0.05}}, {"form": "D", "Cu": {"height_A": 1.07, "neighbours_A": {"Mo": [2.63, 2.65, 2.65, 2.77, 2.82, 2.83, 2.92, 2.94, 3.0, 3.01, 3.22, 3.25]}, "next_atom_beyond_those_A": 3.59, "Voronoi_volume_A3": 17.4, "from_the_nearest_Mo_site_A": 0.64, "Bader_charge_e": -0.37}, "emptiest_Mo_site_before_it_was_emptied": {"height_A": 1.19, "neighbours_A": {"Mo": [2.7, 2.7, 2.71, 2.71, 2.73, 2.73, 2.75, 2.8, 3.12, 3.14, 3.14, 3.15, 3.16]}, "next_atom_beyond_those_A": 3.8, "Voronoi_volume_A3": 15.8}, "nearest_atom_to_that_site_now_A": 1.85, "Cu_to_that_A": 3.36, "host_atoms_well_off_their_sites": 6, "over_the_lowest_form_eV": {"r²SCAN": 0.19}}, {"form": "E", "Cu": {"height_A": 1.24, "neighbours_A": {"Mo": [2.66, 2.66, 2.69, 2.7, 2.74, 2.78, 2.83, 2.99, 3.01, 3.08, 3.2, 3.25]}, "next_atom_beyond_those_A": 3.69, "Voronoi_volume_A3": 17.2, "from_the_nearest_Mo_site_A": 0.12, "Bader_charge_e": -0.37}, "emptiest_Mo_site_before_it_was_emptied": {"height_A": 1.19, "neighbours_A": {"Mo": [2.7, 2.7, 2.71, 2.71, 2.73, 2.73, 2.75, 2.8, 3.12, 3.14, 3.14, 3.15, 3.16]}, "next_atom_beyond_those_A": 3.8, "Voronoi_volume_A3": 15.8}, "nearest_atom_to_that_site_now_A": 2.55, "Cu_to_that_A": 2.62, "over_the_lowest_form_eV": {"r²SCAN": 0.28}}, {"form": "F", "Cu": {"height_A": 1.03, "neighbours_A": {"Mo": [2.66, 2.66, 2.69, 2.7, 2.74, 2.77, 2.84, 2.98, 3.0, 3.09, 3.21, 3.26]}, "next_atom_beyond_those_A": 3.68, "Voronoi_volume_A3": 17.3, "from_the_nearest_Mo_site_A": 0.97, "Bader_charge_e": -0.37}, "emptiest_Mo_site_before_it_was_emptied": {"height_A": 1.19, "neighbours_A": {"Mo": [2.7, 2.7, 2.71, 2.71, 2.73, 2.73, 2.75, 2.8, 3.12, 3.14, 3.14, 3.15, 3.16]}, "next_atom_beyond_those_A": 3.8, "Voronoi_volume_A3": 15.8}, "nearest_atom_to_that_site_now_A": 1.78, "Cu_to_that_A": 1.78, "host_atoms_well_off_their_sites": 6, "over_the_lowest_form_eV": {"r²SCAN": 0.31}}, {"form": "G", "Cu": {"height_A": 1.05, "neighbours_A": {"Mo": [2.66, 2.69, 2.69, 2.7, 2.72, 2.75, 2.81, 2.81, 3.01, 3.07, 3.07, 3.1, 3.14]}, "next_atom_beyond_those_A": 3.78, "Voronoi_volume_A3": 15.6, "from_the_nearest_Mo_site_A": 0.79, "Bader_charge_e": -0.4}, "emptiest_Mo_site_before_it_was_emptied": {"height_A": 1.19, "neighbours_A": {"Mo": [2.7, 2.71, 2.71, 2.71, 2.73, 2.73, 2.74, 2.77, 3.13, 3.14, 3.15, 3.16, 3.22]}, "next_atom_beyond_those_A": 3.79, "Voronoi_volume_A3": 15.8}, "nearest_atom_to_that_site_now_A": 1.7, "Cu_to_that_A": 3.63, "host_atoms_well_off_their_sites": 3, "over_the_lowest_form_eV": {"r²SCAN": 0.36}}, {"form": "H", "Cu": {"height_A": 1.23, "neighbours_A": {"Mo": [2.66, 2.67, 2.68, 2.7, 2.72, 2.73, 2.8, 2.8, 3.02, 3.04, 3.05, 3.13, 3.17]}, "next_atom_beyond_those_A": 3.83, "Voronoi_volume_A3": 15.5, "from_the_nearest_Mo_site_A": 0.05, "Bader_charge_e": -0.43}, "emptiest_Mo_site_before_it_was_emptied": {"height_A": 1.17, "neighbours_A": {"Mo": [2.7, 2.7, 2.7, 2.71, 2.73, 2.73, 2.74, 2.77, 3.13, 3.14, 3.15, 3.16, 3.22]}, "next_atom_beyond_those_A": 3.8, "Voronoi_volume_A3": 15.8}, "nearest_atom_to_that_site_now_A": 2.54, "Cu_to_that_A": 3.92, "over_the_lowest_form_eV": {"r²SCAN": 0.38}}, {"form": "I", "Cu": {"height_A": 1.08, "neighbours_A": {"Mo": [2.69, 2.71, 2.72, 2.75, 2.78, 2.79, 2.82, 2.99, 3.05, 3.08, 3.16, 3.17]}, "next_atom_beyond_those_A": 3.54, "Voronoi_volume_A3": 17.6, "from_the_nearest_Mo_site_A": 0.19, "Bader_charge_e": -0.36}, "emptiest_Mo_site_before_it_was_emptied": {"height_A": 1.19, "neighbours_A": {"Mo": [2.7, 2.71, 2.71, 2.71, 2.73, 2.73, 2.74, 2.77, 3.13, 3.14, 3.15, 3.16, 3.22]}, "next_atom_beyond_those_A": 3.79, "Voronoi_volume_A3": 15.8}, "nearest_atom_to_that_site_now_A": 2.6, "Cu_to_that_A": 2.6, "over_the_lowest_form_eV": {"r²SCAN": 0.52}}, {"form": "J", "Cu": {"height_A": 1.14, "neighbours_A": {"Mo": [2.7, 2.71, 2.71, 2.75, 2.77, 2.77, 2.78, 3.07, 3.07, 3.09, 3.13, 3.14]}, "next_atom_beyond_those_A": 3.68, "Voronoi_volume_A3": 17.7, "from_the_nearest_Mo_site_A": 0.12, "Bader_charge_e": -0.36}, "emptiest_Mo_site_before_it_was_emptied": {"height_A": 1.18, "neighbours_A": {"Mo": [2.7, 2.7, 2.7, 2.71, 2.73, 2.73, 2.75, 2.8, 3.12, 3.14, 3.14, 3.15, 3.16]}, "next_atom_beyond_those_A": 3.79, "Voronoi_volume_A3": 15.8}, "nearest_atom_to_that_site_now_A": 2.61, "Cu_to_that_A": 2.65, "over_the_lowest_form_eV": {"r²SCAN": 0.58}}], "lowest_form_over_the_lowest_state_of_Cu_here_eV": {"r²SCAN": 2.39, "PBEsol": 2.38, "RPBE": 2.15}, "main_hops": [{"hop": 1, "between_forms": ["D", "F"], "atoms_that_move_A": [["Cu", 2.4]], "Cu_at_the_top": {"height_A": 1.17, "neighbours_A": {"Mo": [2.62, 2.62, 2.65, 2.68, 2.69, 2.77, 2.84]}, "next_atom_beyond_those_A": 3.19, "Voronoi_volume_A3": 18.6, "Bader_charge_e": -0.33}, "top_over_its_two_ends_eV": {"r²SCAN": [0.33, 0.21]}, "top_over_the_lowest_form_eV": {"r²SCAN": 0.52}}, {"hop": 2, "between_forms": ["I", "J"], "atoms_that_move_A": [["Cu", 2.54]], "Cu_at_the_top": {"height_A": 0.05, "neighbours_A": {"Mo": [2.59, 2.6, 2.74, 2.75, 2.76, 2.83]}, "next_atom_beyond_those_A": 3.2, "Voronoi_volume_A3": 19.5, "Bader_charge_e": -0.25}, "top_over_its_two_ends_eV": {"r²SCAN": [0.41, 0.35]}, "top_over_the_lowest_form_eV": {"r²SCAN": 0.93}}, {"hop": 3, "between_forms": ["one that isn't listed", "B"], "atoms_that_move_A": [["Mo", 2.65]], "Mo_at_the_top": {"height_A": 1.13, "neighbours_A": {"Mo": [2.61, 2.62, 2.67, 2.8, 2.83, 2.84, 2.98, 3.11], "Cu": [2.87]}, "next_atom_beyond_those_A": 3.49, "Voronoi_volume_A3": 18.6, "Bader_charge_e": 0.08}, "top_over_the_lowest_form_eV": {"r²SCAN": 1.05}}, {"hop": 4, "between_forms": ["one that isn't listed", "one that isn't listed"], "atoms_that_move_A": [["Mo", 2.59]], "Mo_at_the_top": {"height_A": 1.15, "neighbours_A": {"Mo": [2.66, 2.67, 2.67, 2.68, 2.69, 2.76]}, "next_atom_beyond_those_A": 3.12, "Voronoi_volume_A3": 18.4, "Bader_charge_e": 0.09}, "top_over_the_lowest_form_eV": {"r²SCAN": 1.12}}, {"hop": 5, "between_forms": ["D", "G"], "atoms_that_move_A": [["Mo", 2.58]], "Mo_at_the_top": {"height_A": 1.12, "neighbours_A": {"Mo": [2.67, 2.68, 2.68, 2.68, 2.69, 2.77, 3.13, 3.15, 3.18], "Cu": [3.07]}, "next_atom_beyond_those_A": 3.56, "Voronoi_volume_A3": 18.4, "Bader_charge_e": 0.1}, "top_over_its_two_ends_eV": {"r²SCAN": [0.95, 0.79]}, "top_over_the_lowest_form_eV": {"r²SCAN": 1.14}}, {"hop": 6, "between_forms": ["one that isn't listed", "one that isn't listed"], "atoms_that_move_A": [["Mo", 2.38]], "Mo_at_the_top": {"height_A": 0.19, "neighbours_A": {"Mo": [2.6, 2.62, 2.71, 2.73, 2.79], "Cu": [2.73]}, "next_atom_beyond_those_A": 3.15, "Voronoi_volume_A3": 19.3, "Bader_charge_e": 0.18}, "top_over_the_lowest_form_eV": {"r²SCAN": 1.25}}, {"hop": 7, "between_forms": ["one that isn't listed", "one that isn't listed"], "atoms_that_move_A": [["Mo", 2.74]], "Mo_at_the_top": {"height_A": 1.03, "neighbours_A": {"Mo": [2.57, 2.62, 2.73, 2.81, 2.83, 2.9, 3.09, 3.16], "Cu": [2.73]}, "next_atom_beyond_those_A": 3.58, "Voronoi_volume_A3": 18.8, "Bader_charge_e": 0.12}, "top_over_the_lowest_form_eV": {"r²SCAN": 1.26}}, {"hop": 8, "between_forms": ["one that isn't listed", "one that isn't listed"], "atoms_that_move_A": [["Mo", 2.38]], "Mo_at_the_top": {"height_A": 0.26, "neighbours_A": {"Mo": [2.61, 2.62, 2.74, 2.74, 2.75], "Cu": [2.79]}, "next_atom_beyond_those_A": 3.16, "Voronoi_volume_A3": 19.3, "Bader_charge_e": 0.18}, "top_over_the_lowest_form_eV": {"r²SCAN": 1.31}}, {"hop": 9, "between_forms": ["E", "H"], "atoms_that_move_A": [["Mo", 2.38]], "Mo_at_the_top": {"height_A": 0.2, "neighbours_A": {"Mo": [2.61, 2.62, 2.73, 2.74, 2.75], "Cu": [2.78]}, "next_atom_beyond_those_A": 3.16, "Voronoi_volume_A3": 19.3, "Bader_charge_e": 0.18}, "top_over_its_two_ends_eV": {"r²SCAN": [1.04, 0.94]}, "top_over_the_lowest_form_eV": {"r²SCAN": 1.32}}], "lowest_route_along_[1-12]": {"hops_in_a_repeat": 24, "repeat_A": {"[1-12]": 7.72, "[1-1-1]": 5.46}, "highest_hop": 9, "migration_barrier_eV": {"r²SCAN": 1.32, "PBEsol": 1.22, "RPBE": 1.18}}, "lowest_route_along_[1-1-1]": {"highest_hop": 5, "migration_barrier_eV": {"r²SCAN": 1.14, "PBEsol": 1.07, "RPBE": 1.0}}}, {"defect": "Cu as an interstitial, or on a site beside an interstitial Mo atom", "searched": {"PET-MAD": {"starts": 256, "forms": 92, "paths": 1145}, "r²SCAN": {"forms": 11, "paths": 20, "further_tops_looked_at": 46}}, "forms": [{"form": "A", "Cu": {"height_A": 0.44, "neighbours_A": {"Mo": [2.23, 2.26, 2.3, 2.43, 2.43, 2.52]}, "next_atom_beyond_those_A": 2.89, "Voronoi_volume_A3": 12.3, "from_the_nearest_Mo_site_A": 1.58, "Bader_charge_e": -0.81}, "over_the_lowest_form_eV": {"r²SCAN": 0.0}}, {"form": "B", "Cu": {"height_A": 0.43, "neighbours_A": {"Mo": [2.22, 2.27, 2.29, 2.42, 2.45, 2.54]}, "next_atom_beyond_those_A": 2.9, "Voronoi_volume_A3": 12.3, "from_the_nearest_Mo_site_A": 1.56, "Bader_charge_e": -0.8}, "over_the_lowest_form_eV": {"r²SCAN": 0.04}}, {"form": "C", "Cu": {"height_A": 0.25, "neighbours_A": {"Mo": [2.22, 2.25, 2.26, 2.35, 2.47, 2.59]}, "next_atom_beyond_those_A": 2.88, "Voronoi_volume_A3": 12.2, "from_the_nearest_Mo_site_A": 1.7, "Bader_charge_e": -0.81}, "over_the_lowest_form_eV": {"r²SCAN": 0.05}}, {"form": "D", "Cu": {"height_A": 0.46, "neighbours_A": {"Mo": [2.22, 2.27, 2.29, 2.42, 2.45, 2.53]}, "next_atom_beyond_those_A": 2.9, "Voronoi_volume_A3": 12.3, "from_the_nearest_Mo_site_A": 1.57, "Bader_charge_e": -0.8}, "over_the_lowest_form_eV": {"r²SCAN": 0.06}}, {"form": "E", "Cu": {"height_A": 1.23, "neighbours_A": {"Mo": [2.24, 2.24, 2.35, 2.37, 2.41, 2.48]}, "next_atom_beyond_those_A": 3.42, "Voronoi_volume_A3": 12.8, "from_the_nearest_Mo_site_A": 1.56, "Bader_charge_e": -0.79}, "over_the_lowest_form_eV": {"r²SCAN": 0.63}}], "lowest_form_over_the_lowest_state_of_Cu_here_eV": {"r²SCAN": 3.84, "PBEsol": 3.88, "RPBE": 3.75}, "main_hops": [{"hop": 1, "between_forms": ["C", "D"], "atoms_that_move_A": [["Cu", 2.89], ["Mo", 1.11]], "Cu_at_the_top": {"height_A": 0.63, "neighbours_A": {"Mo": [2.25, 2.25, 2.26, 2.31]}, "next_atom_beyond_those_A": 2.71, "Voronoi_volume_A3": 13.3, "Bader_charge_e": -0.7}, "top_over_its_two_ends_eV": {"r²SCAN": [0.81, 0.81]}, "top_over_the_lowest_form_eV": {"r²SCAN": 0.87}}, {"hop": 2, "between_forms": ["E", "B"], "atoms_that_move_A": [["Cu", 2.23]], "Cu_at_the_top": {"height_A": 0.66, "neighbours_A": {"Mo": [2.25, 2.25, 2.26, 2.31]}, "next_atom_beyond_those_A": 2.7, "Voronoi_volume_A3": 13.3, "Bader_charge_e": -0.7}, "top_over_its_two_ends_eV": {"r²SCAN": [0.25, 0.84]}, "top_over_the_lowest_form_eV": {"r²SCAN": 0.88}}, {"hop": 3, "between_forms": ["E", "A"], "atoms_that_move_A": [["Cu", 2.92], ["Mo", 0.93]], "Cu_at_the_top": {"height_A": 0.04, "neighbours_A": {"Mo": [2.17, 2.24, 2.28, 2.29, 2.58, 2.65]}, "next_atom_beyond_those_A": 3.02, "Voronoi_volume_A3": 12.8, "Bader_charge_e": -0.73}, "top_over_its_two_ends_eV": {"r²SCAN": [0.47, 1.1]}, "top_over_the_lowest_form_eV": {"r²SCAN": 1.1}}], "lowest_route_along_[1-12]": {"hops_in_a_repeat": 5, "repeat_A": {"[1-12]": 7.72, "[1-1-1]": 0.0}, "highest_hop": 2, "migration_barrier_eV": {"r²SCAN": 0.88, "PBEsol": 0.93, "RPBE": 0.86}}, "lowest_route_along_[1-1-1]": {"hops_in_a_repeat": 2, "repeat_A": {"[1-12]": 0.0, "[1-1-1]": 2.73}, "highest_hop": 3, "migration_barrier_eV": {"r²SCAN": 1.1, "PBEsol": 1.16, "RPBE": 1.07}}}], "result": {"in the perfect crystal": {"carried_in_r²SCAN_by": "Cu in place of Mo, with one Mo vacancy", "activation_energy_eV": {"r²SCAN": 4.23, "PBEsol": 4.05, "RPBE": 3.81}}, "along [1-12]": {"carried_in_r²SCAN_by": "Cu in place of Mo, with one Mo vacancy", "activation_energy_eV": {"r²SCAN": 3.72, "PBEsol": 3.59, "RPBE": 3.33}}, "along [1-1-1]": {"carried_in_r²SCAN_by": "Cu in place of Mo, with one Mo vacancy", "activation_energy_eV": {"r²SCAN": 3.54, "PBEsol": 3.45, "RPBE": 3.16}}, "segregation_energy_eV_negative_if_bound": {"r²SCAN": -0.29, "PBEsol": -0.25, "RPBE": -0.25}, "easiest_top_over_the_lowest_state_in_the_perfect_crystal_eV": {"r²SCAN": 3.25, "PBEsol": 3.2, "RPBE": 2.91}, "easiest_direction_less_the_perfect_crystal_eV": {"r²SCAN": -0.7, "PBEsol": -0.6, "RPBE": -0.65}, "agreement": "The methods agree on the sign. In r²SCAN, PBEsol and RPBE the activation energy is lower along the boundary. They span 0.10 eV, or 14% of the largest.", "with_the_segregation_energy_counted": {"about": "That difference plus the segregation energy is the change in the activation energy of the flux of Cu, while it's dilute and in equilibrium with the perfect crystal. A strongly bound one soon fills its sites, and then gains less.", "easiest_direction_less_the_perfect_crystal_eV": {"r²SCAN": -0.98, "PBEsol": -0.86, "RPBE": -0.89}, "agreement": "The methods agree on the sign. In r²SCAN, PBEsol and RPBE that flux has a lower activation energy along the boundary. They span 0.12 eV, or 12% of the largest."}, "log10_rates": {"about": "The common logarithm of (kT/h) exp(−E/kT), per second, with that activation energy as E. The prefactor is assumed, and entropies and correlation are left out, so it may be off by a few powers of ten.", "at_100_C": {"easiest direction": {"r²SCAN": -34.9, "PBEsol": -33.7, "RPBE": -29.8, "spread": 5.1}, "perfect crystal": {"r²SCAN": -44.2, "PBEsol": -41.8, "RPBE": -38.6, "spread": 5.6}}, "at_400_C": {"easiest direction": {"r²SCAN": -13.4, "PBEsol": -12.7, "RPBE": -10.5, "spread": 2.9}, "perfect crystal": {"r²SCAN": -18.5, "PBEsol": -17.2, "RPBE": -15.4, "spread": 3.1}}}}, "structures": {"of": "Cu in place of Mo, with one Mo vacancy, at the boundary, relaxed in r²SCAN", "cell_A": [[7.7178, 5.4573, 0.0], [-7.7178, 5.4573, 0.0], [-1.2939, -1.0299, 29.1011]], "boundary_at_z_A": 14.55, "symbols": "Mo Mo Mo Mo Mo Mo Mo Mo Mo Mo Mo Mo Mo Mo Mo Mo Mo Mo Mo Mo Mo Mo Mo Mo Mo Mo Mo Mo Mo Mo Mo Mo Mo Mo Mo Mo Mo Mo Mo Mo Mo Mo Mo Mo Mo Mo Mo Mo Mo Mo Mo Mo Mo Mo Mo Mo Mo Mo Mo Mo Mo Mo Mo Mo Mo Mo Mo Mo Mo Mo Mo Mo Mo Mo Mo Mo Mo Mo Mo Mo Mo Mo Mo Mo Mo Mo Mo Mo Mo Mo Mo Mo Mo Mo Mo Mo Mo Mo Mo Mo Mo Mo Mo Mo Mo Mo Mo Mo Mo Mo Mo Mo Mo Mo Mo Mo Mo Mo Mo Mo Mo Mo Mo Mo Mo Mo Mo Mo Mo Mo Mo Mo Mo Mo Mo Mo Mo Mo Mo Mo Mo Mo Mo Mo Mo Mo Mo Mo Mo Mo Mo Mo Mo Mo Cu", "lowest_form_A": [[3.86, 1.38, 0.01], [6.44, 2.28, 0.08], [1.28, 0.44, 0.08], [3.84, 1.32, 26.81], [1.29, -0.52, 26.82], [6.42, 0.38, 26.88], [3.86, 4.11, 0.01], [6.44, 5.01, 0.08], [1.28, 3.16, 0.08], [3.84, 4.05, 26.81], [1.29, 2.2, 26.82], [6.42, 3.11, 26.88], [3.86, 6.83, 0.01], [6.44, 7.74, 0.08], [1.28, 5.89, 0.08], [3.84, 6.77, 26.81], [1.29, 4.93, 26.82], [6.42, 5.84, 26.88], [3.86, 9.56, 0.01], [6.44, 10.47, 0.08], [1.28, 8.62, 0.08], [3.84, 9.5, 26.81], [1.29, 7.66, 26.82], [6.42, 8.56, 26.88], [5.14, 0.46, 2.28], [2.57, 2.28, 2.28], [-0.0, 1.36, 2.29], [3.85, 1.38, 4.51], [1.28, 0.46, 4.51], [6.42, 2.28, 4.52], [5.14, 0.47, 6.76], [-0.01, 1.38, 6.76], [2.56, 2.29, 6.75], [1.28, 0.47, 8.97], [6.42, 2.29, 8.99], [3.86, 1.39, 8.97], [-0.01, 1.36, 11.23], [2.58, 2.3, 11.18], [5.16, 0.46, 11.26], [1.25, 2.24, 13.52], [3.86, 1.32, 13.43], [0.01, 1.28, 15.7], [5.16, -0.53, 15.68], [2.57, 0.37, 15.69], [6.43, 0.38, 17.92], [1.29, -0.53, 17.92], [3.86, 1.3, 17.9], [-0.0, 1.3, 20.14], [2.58, 0.38, 20.14], [5.15, -0.53, 20.14], [1.28, -0.52, 22.38], [3.86, 1.3, 22.38], [6.43, 0.38, 22.38], [2.57, 0.39, 24.6], [-0.0, 1.3, 24.61], [5.14, -0.52, 24.61], [5.14, 3.19, 2.28], [2.57, 5.01, 2.28], [-0.0, 4.09, 2.3], [3.85, 4.1, 4.51], [1.28, 3.19, 4.51], [6.42, 5.01, 4.52], [5.13, 3.2, 6.75], [-0.01, 4.11, 6.77], [2.56, 5.01, 6.76], [1.26, 3.21, 9.01], [6.41, 5.02, 8.97], [3.83, 4.11, 8.99], [-0.02, 4.1, 11.32], [2.51, 5.04, 11.3], [5.11, 3.22, 11.2], [6.46, 3.03, 13.52], [3.84, 4.05, 13.44], [0.0, 4.06, 15.65], [5.16, 2.17, 15.66], [2.56, 3.12, 15.67], [6.43, 3.1, 17.92], [1.29, 2.21, 17.91], [3.87, 4.01, 17.9], [0.0, 4.02, 20.14], [2.58, 3.11, 20.15], [5.15, 2.2, 20.15], [1.28, 2.2, 22.38], [3.86, 4.03, 22.38], [6.43, 3.12, 22.38], [2.57, 3.12, 24.6], [-0.0, 4.03, 24.61], [5.14, 2.2, 24.61], [5.14, 5.91, 2.28], [2.57, 7.74, 2.28], [-0.0, 6.82, 2.29], [3.85, 6.83, 4.51], [1.28, 5.92, 4.52], [6.43, 7.74, 4.52], [5.13, 5.92, 6.75], [-0.01, 6.83, 6.76], [2.56, 7.74, 6.76], [1.27, 5.92, 9.01], [6.43, 7.76, 8.98], [3.82, 6.83, 8.98], [-0.04, 6.86, 11.22], [2.56, 7.77, 11.18], [5.11, 5.92, 11.16], [6.43, 5.79, 13.5], [1.25, 7.57, 13.52], [3.86, 6.75, 13.47], [0.03, 6.74, 15.73], [5.15, 4.92, 15.69], [2.57, 5.82, 15.68], [6.43, 5.83, 17.91], [1.29, 4.92, 17.91], [3.86, 6.75, 17.9], [0.0, 6.75, 20.14], [2.57, 5.84, 20.14], [5.14, 4.93, 20.14], [1.28, 4.93, 22.38], [3.86, 6.75, 22.38], [6.43, 5.84, 22.39], [2.57, 5.85, 24.6], [-0.0, 6.76, 24.61], [5.14, 4.93, 24.61], [5.14, 8.64, 2.28], [2.57, 10.46, 2.28], [-0.0, 9.55, 2.3], [3.85, 9.56, 4.51], [1.28, 8.65, 4.51], [6.42, 10.47, 4.52], [5.14, 8.65, 6.76], [-0.01, 9.56, 6.75], [2.57, 10.48, 6.75], [1.27, 8.65, 8.97], [6.42, 10.48, 9.0], [3.86, 9.58, 8.97], [-0.0, 9.56, 11.22], [2.59, 10.5, 11.15], [5.12, 8.63, 11.16], [6.44, 8.53, 13.52], [1.28, 10.36, 13.49], [3.87, 9.51, 13.46], [-0.0, 9.47, 15.7], [5.15, 7.66, 15.69], [2.58, 8.56, 15.68], [6.44, 8.57, 17.9], [1.29, 7.66, 17.92], [3.86, 9.47, 17.91], [0.0, 9.48, 20.14], [2.58, 8.57, 20.15], [5.15, 7.66, 20.15], [1.28, 7.66, 22.38], [3.86, 9.49, 22.38], [6.43, 8.57, 22.38], [2.57, 8.58, 24.6], [-0.0, 9.49, 24.61], [5.14, 7.66, 24.61], [6.62, 0.3, 13.53]], "top_of_the_easiest_route_A": [[3.86, 1.38, 0.01], [6.44, 2.28, 0.08], [1.28, 0.44, 0.08], [3.84, 1.32, 26.81], [1.29, -0.52, 26.82], [6.42, 0.38, 26.88], [3.86, 4.11, 0.01], [6.44, 5.01, 0.08], [1.28, 3.16, 0.08], [3.84, 4.05, 26.81], [1.29, 2.2, 26.82], [6.42, 3.11, 26.88], [3.86, 6.83, 0.01], [6.44, 7.74, 0.08], [1.28, 5.89, 0.08], [3.84, 6.77, 26.81], [1.29, 4.93, 26.82], [6.42, 5.84, 26.88], [3.86, 9.56, 0.01], [6.44, 10.47, 0.08], [1.28, 8.62, 0.08], [3.84, 9.5, 26.81], [1.29, 7.66, 26.82], [6.42, 8.56, 26.88], [5.14, 0.44, 2.28], [2.57, 2.27, 2.28], [-0.0, 1.35, 2.29], [3.86, 1.34, 4.51], [1.28, 0.43, 4.51], [6.43, 2.26, 4.52], [5.14, 0.42, 6.75], [-0.0, 1.33, 6.75], [2.57, 2.24, 6.75], [1.28, 0.41, 8.99], [6.43, 2.23, 8.99], [3.85, 1.32, 8.99], [-0.01, 1.31, 11.23], [2.56, 2.22, 11.21], [5.14, 0.4, 11.22], [6.44, -0.53, 13.44], [1.27, 0.39, 13.44], [3.86, 1.27, 13.45], [0.02, 1.31, 15.68], [5.22, 0.24, 15.66], [6.47, 0.42, 18.0], [1.3, -0.49, 17.9], [3.86, 1.3, 17.91], [0.04, 1.33, 20.13], [2.58, 0.42, 20.13], [5.15, -0.48, 20.15], [1.29, -0.49, 22.37], [3.87, 1.33, 22.37], [6.44, 0.41, 22.39], [2.57, 0.4, 24.6], [-0.0, 1.31, 24.61], [5.15, -0.51, 24.61], [5.14, 3.17, 2.28], [2.57, 5.0, 2.28], [-0.0, 4.08, 2.29], [3.86, 4.07, 4.51], [1.28, 3.16, 4.52], [6.43, 4.98, 4.52], [5.14, 3.15, 6.75], [-0.0, 4.06, 6.75], [2.57, 4.97, 6.75], [1.28, 3.14, 8.99], [6.43, 4.96, 8.99], [3.86, 4.05, 8.98], [0.0, 4.04, 11.24], [2.56, 4.96, 11.21], [5.13, 3.12, 11.22], [6.4, 2.22, 13.48], [1.32, 3.1, 13.48], [3.83, 4.06, 13.38], [0.04, 4.02, 15.67], [2.58, 4.96, 15.64], [6.4, 3.17, 17.85], [1.39, 2.28, 17.81], [3.91, 4.12, 17.95], [0.03, 4.05, 20.15], [2.59, 3.14, 20.14], [5.16, 2.25, 20.15], [1.3, 2.23, 22.38], [3.87, 4.05, 22.38], [6.44, 3.15, 22.39], [2.57, 3.13, 24.6], [-0.0, 4.04, 24.61], [5.15, 2.22, 24.61], [5.14, 5.9, 2.28], [2.57, 7.72, 2.28], [-0.0, 6.81, 2.3], [3.86, 6.8, 4.51], [1.28, 5.89, 4.51], [6.43, 7.71, 4.51], [5.14, 5.88, 6.75], [-0.0, 6.79, 6.76], [2.57, 7.7, 6.75], [1.28, 5.87, 8.98], [6.43, 7.7, 8.98], [3.85, 6.78, 8.99], [-0.01, 6.78, 11.24], [2.56, 7.69, 11.22], [5.14, 5.87, 11.21], [6.41, 4.92, 13.45], [1.28, 5.86, 13.45], [3.85, 6.77, 13.43], [-0.01, 6.8, 15.67], [4.2, 2.72, 15.68], [5.13, 5.76, 15.62], [6.48, 5.92, 17.96], [1.29, 5.01, 17.98], [3.87, 6.82, 17.91], [-0.01, 6.81, 20.16], [2.59, 5.89, 20.17], [5.17, 4.99, 20.15], [1.29, 4.96, 22.38], [3.87, 6.78, 22.38], [6.44, 5.87, 22.38], [2.57, 5.86, 24.6], [-0.0, 6.77, 24.61], [5.15, 4.95, 24.61], [5.14, 8.63, 2.28], [2.57, 10.45, 2.28], [-0.0, 9.54, 2.29], [3.86, 9.53, 4.51], [1.28, 8.62, 4.52], [6.43, 10.44, 4.52], [5.14, 8.61, 6.75], [-0.0, 9.52, 6.75], [2.57, 10.43, 6.75], [1.28, 8.6, 8.99], [6.43, 10.42, 8.99], [3.85, 9.51, 8.99], [-0.01, 9.5, 11.22], [2.56, 10.41, 11.22], [5.14, 8.59, 11.22], [6.44, 7.67, 13.44], [1.29, 8.59, 13.46], [3.84, 9.49, 13.47], [-0.0, 9.5, 15.7], [5.13, 8.51, 15.62], [2.57, 7.71, 15.63], [6.48, 8.62, 17.96], [1.26, 7.73, 17.98], [3.86, 9.51, 17.87], [-0.01, 9.52, 20.15], [2.58, 8.62, 20.14], [5.16, 7.72, 20.15], [1.29, 7.7, 22.38], [3.86, 9.52, 22.38], [6.44, 8.59, 22.38], [2.57, 8.59, 24.6], [-0.0, 9.5, 24.61], [5.15, 7.68, 24.61], [2.58, 0.11, 15.7]]}, "run_times": ["search for forms and paths on the learned potential PET-MAD, 48 runs (127 to 157 atoms): 2 to 2,360 s each on 8 vCPUs (AMD EPYC, AMD EPYC 9755, Intel Xeon).", "search for forms and paths on the learned potential PET-MAD, 2 runs (155 to 157 atoms): 3,771 to 6,111 s each on 16 vCPUs (AMD EPYC).", "force constants on the learned potential PET-MAD, from which DFT's optimiser starts, 33 runs (155 to 157 atoms): 45 to 311 s each on 8 vCPUs (AMD EPYC, AMD EPYC 9755, Intel Xeon).", "r²SCAN relaxations of forms, paths and saddles in the DFT code, 41 runs (155 to 157 atoms): 17 to 228 s each on one H100.", "r²SCAN single point, with a search for lower electronic states, in the DFT code, 36 runs (127 to 157 atoms): 35 to 81 s each on one H100.", "PBEsol stresses of the perfect crystal, for its lattice, in the DFT code (1 atoms): 5 s on 16 vCPUs (AMD EPYC).", "PBEsol single point, with a search for lower electronic states, in the DFT code, 19 runs (127 to 157 atoms): 24 to 37 s each on one H100.", "RPBE stresses of the perfect crystal, for its lattice, in the DFT code (1 atoms): 4 s on 16 vCPUs (AMD EPYC).", "RPBE single point, with a search for lower electronic states, in the DFT code, 19 runs (127 to 157 atoms): 14 to 40 s each on one H100.", "r²SCAN single point, with a search for lower electronic states, in the DFT code (156 atoms): 59 s on one H200.", "r²SCAN relaxations of forms, paths and saddles in the DFT code, 29 runs (127 to 129 atoms): 43 to 10,840 s each on 8 vCPUs (AMD EPYC, AMD EPYC 9755, Intel Xeon, Intel Xeon 6975P-C).", "r²SCAN single point, with a search for lower electronic states, in the DFT code (128 atoms): 265 s on 16 vCPUs (AMD EPYC).", "PBEsol single point, with a search for lower electronic states, in the DFT code (128 atoms): 26 s on one H200.", "RPBE single point, with a search for lower electronic states, in the DFT code (128 atoms): 15 s on one H200."]}